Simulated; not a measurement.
{"conductor": "Ir (fcc)", "boundary": "Σ5 (670)/(9-20)[001] asymmetric tilt boundary", "disorientation_deg": 36.9, "series": ["The resistance of grain boundaries in Ir (fcc): the misorientation of the (310) twin, on other planes through [001]", "The resistance of the Σ5 (670)/(9-20)[001] asymmetric tilt boundary in cubic conductors"], "method": "Landauer transmission at zero bias between two semi-infinite perfect crystals, from plane-wave PAW DFT in our DFT code, in r²SCAN, PBEsol, LAK (the meta-GGA of Lebeda, Aschebrock and Kümmel) and PBEsol+SOC (with spin–orbit coupling), all on one structure. The junction's potential comes from a slab of 241 atoms, with about 15 Å or more of each crystal, k-points that span 38 Å or more, a Gaussian smearing of 0.1 eV and no search for lower electronic states. Each crystal's potential comes from a bulk run of its own. The plane waves fade out smoothly around 570 eV in r²SCAN, 330 eV in PBEsol, 570 eV in LAK and 330 eV in PBEsol+SOC. The conductance per area, G, is averaged over the electrons' energies at 300 K, with the atoms at rest, and is summed over 285 inequivalent k-points in r²SCAN, which the program refined. With G₁ and G₂ the perfect crystals' ballistic conductances, the specific resistance is 1/G − (1/G₁ + 1/G₂)/2, a formula that takes the arriving electrons' directions to be randomised. 1 fΩ m² is 10⁻¹⁵ Ω m². In r²SCAN, PBEsol, LAK and PBEsol+SOC we left out the program's second self-consistent run, at 300 K and on refined k-points.", "structure_found_by": "The clean boundary is flat, ordered and at 0 K. 1,904 trials on interatomic potentials, ranked by the learned potential PET-MAD, proposed its forms. r²SCAN relaxed the best in a periodic bicrystal, whose boundaries are about 15 Å apart, and this is the lowest that ended soundly, or the simplest that ties with it. It was then set between two perfect crystals at r²SCAN's lattice, which were held at the offset of that bicrystal's grains, and r²SCAN relaxed the 21 Å between them again, in a slab with about 7 Å or more of each.", "tests": "On 15 ordered grain boundaries in 11 conductors, 25 Å of each crystal in the slab changed the resistance by at most 0.5%. Relaxing a region about 10 Å thicker around each of those boundaries changed its resistance by at most 2%. As a second code, SIESTA with TBtrans repeated 200 of our smaller ordered boundaries in PBEsol, on the same structures and by the same formula. Of those, 95 had a guest, and 183 were drawn at random. It gave no result on 2 more. Our DFT code's whole resistance differed from SIESTA's by a median 1.3%, and by at most 20%.", "lab_check": "This method missed its lab check. As a share of what measured polycrystals show for each boundary crossed, which is itself uncertain by up to twofold, the median resistance of clean coincidence boundaries was about 90% in Al, 20% in Cu and 20% in Ni. Against less certain measurements it was about 50% in Au and 80% in Mo. Aluminium's coherent twin resisted 9 times as much as in its one measurement, in each of two programs. Earlier studies by this method missed too, as real boundaries in bulk metals resisted more than the calculated ones.", "doubts": ["Some of these results are doubtful; see the notes after them."], "results": {"r²SCAN": {"specific_resistance_fOhm_m2": 0.642, "conductance_per_fOhm_m2": 0.8807, "perfect_crystal's_ballistic_conductance_per_fOhm_m2": {"lower grain": 2.02, "upper grain": 2.04}, "percent_of_channels_reflected": {"lower grain": 56.4, "upper grain": 56.7}, "percent_that_must_reflect_for_want_of_a_channel_at_the_same_wavevector_of_this_cell": {"lower grain": 3.0, "upper grain": 4.0}, "program's_estimate_of_the_k_sum's_error_in_the_conductance_percent": 0.7}, "PBEsol": {"specific_resistance_fOhm_m2": 0.632, "conductance_per_fOhm_m2": 0.8921, "perfect_crystal's_ballistic_conductance_per_fOhm_m2": {"lower grain": 2.04, "upper grain": 2.05}, "percent_of_channels_reflected": {"lower grain": 56.2, "upper grain": 56.5}, "percent_that_must_reflect_for_want_of_a_channel_at_the_same_wavevector_of_this_cell": {"lower grain": 3.0, "upper grain": 3.0}, "program's_estimate_of_the_k_sum's_error_in_the_conductance_percent": 0.9}, "LAK": {"specific_resistance_fOhm_m2": 0.674, "conductance_per_fOhm_m2": 0.8513, "perfect_crystal's_ballistic_conductance_per_fOhm_m2": {"lower grain": 1.99, "upper grain": 2.01}, "percent_of_channels_reflected": {"lower grain": 57.2, "upper grain": 57.6}, "percent_that_must_reflect_for_want_of_a_channel_at_the_same_wavevector_of_this_cell": {"lower grain": 3.0, "upper grain": 4.0}, "program's_estimate_of_the_k_sum's_error_in_the_conductance_percent": 0.7}, "PBEsol+SOC": {"specific_resistance_fOhm_m2": 0.67, "conductance_per_fOhm_m2": 0.8414, "perfect_crystal's_ballistic_conductance_per_fOhm_m2": {"lower grain": 1.92, "upper grain": 1.94}, "percent_of_channels_reflected": {"lower grain": 56.3, "upper grain": 56.5}, "percent_that_must_reflect_for_want_of_a_channel_at_the_same_wavevector_of_this_cell": {"lower grain": 3.0, "upper grain": 3.0}, "program's_estimate_of_the_k_sum's_error_in_the_conductance_percent": 0.9}}, "range_across_methods_as_percent_of_their_mean": 6.5, "resistivity_that_one_such_boundary_across_a_line_every_10_nm_would_add_uOhm_cm": {"r²SCAN": 6.42, "PBEsol": 6.32, "LAK": 6.74, "PBEsol+SOC": 6.7}, "copper_calculated_likewise": {"boundary": "Σ5 (670)/(9-20)[001] asymmetric tilt boundary", "specific_resistance_fOhm_m2": {"r²SCAN": 0.196, "PBEsol": 0.194, "LAK": 0.201}, "this_boundary's_over_that": {"r²SCAN": 3.3, "PBEsol": 3.3, "LAK": 3.4}}, "the_boundary": {"about": "In r²SCAN, for the clean boundary in the periodic bicrystal. A bond joins atoms within 3.28 Å. An atom is disturbed if its neighbours lie, as a root mean square, over a tenth of the shortest bond from their places in either grain.", "lattice_constants_A": [3.845, 3.845, 3.845], "energy_J_m2": 1.824, "excess_volume_A3_per_A2": 0.43, "repeat's_area_A2": 68.2, "the_boundary's_plane_is": "no mirror or glide plane", "disturbed_atoms_per_nm2": 33.7, "net_bonds_missing_per_nm2": 23.5, "shortest_distances_A": {"bicrystal": {"Ir–Ir": 2.42}, "bulk": {"Ir–Ir": 2.72}}}, "its_electrons": {"method": "r²SCAN", "percent_reflected_at_0.15_eV_below_the_Fermi_level_at_it_and_0.15_eV_above": [58, 56, 55], "least_and_most_Bader_charge_e": {"between_the_crystals": {"Ir": [-0.07, 0.03]}, "in_the_lower_crystal": {"Ir": 0.0}}}, "structure": {"repeat_in_the_plane_A": [[3.845, 0.0, 0.0], [-1.9225, 17.7245, 0.0]], "lower_crystal": {"fills_the_heights_below_A": 3.83, "vectors_A": [[-3.845, 0.0, 0.0], [-1.9225, -17.7245, 0.0], [0.0, -2.7108, 0.2085]], "atoms_A": [["Ir", 1.922, 1.355, 6.645]]}, "atoms_between_A": [["Ir", 1.922, 1.148, 3.935], ["Ir", 0.0, 16.163, 4.138], ["Ir", 0.0, 13.455, 4.347], ["Ir", 0.0, 10.743, 4.555], ["Ir", 0.0, 8.029, 4.754], ["Ir", 0.0, 5.319, 4.985], ["Ir", 0.0, 2.613, 5.187], ["Ir", 1.922, 17.628, 5.396], ["Ir", 1.922, 14.917, 5.604], ["Ir", 1.922, 12.202, 5.802], ["Ir", 1.922, 9.49, 6.019], ["Ir", 1.922, 6.779, 6.235], ["Ir", 1.922, 4.068, 6.45], ["Ir", 1.922, 1.36, 6.65], ["Ir", 0.0, 16.375, 6.843], ["Ir", 0.0, 13.664, 7.051], ["Ir", 0.0, 10.948, 7.273], ["Ir", 0.0, 8.233, 7.465], ["Ir", 0.0, 5.523, 7.706], ["Ir", 0.0, 2.816, 7.901], ["Ir", 0.0, 0.115, 8.116], ["Ir", 1.922, 15.126, 8.326], ["Ir", 1.922, 12.416, 8.499], ["Ir", 1.922, 9.697, 8.726], ["Ir", 1.922, 6.985, 8.939], ["Ir", 1.922, 4.279, 9.165], ["Ir", 1.922, 1.575, 9.381], ["Ir", 0.0, 16.59, 9.543], ["Ir", 0.0, 13.868, 9.762], ["Ir", 0.0, 11.156, 9.968], ["Ir", 0.0, 8.424, 10.164], ["Ir", 0.0, 5.733, 10.432], ["Ir", 0.0, 3.043, 10.604], ["Ir", 0.0, 0.335, 10.831], ["Ir", 1.922, 15.336, 11.014], ["Ir", 1.922, 12.603, 11.19], ["Ir", 1.922, 9.894, 11.433], ["Ir", 1.922, 7.159, 11.671], ["Ir", 1.922, 4.506, 11.911], ["Ir", 1.922, 1.797, 12.107], ["Ir", 0.0, 16.787, 12.243], ["Ir", 0.0, 14.071, 12.471], ["Ir", 0.0, 11.338, 12.7], ["Ir", 0.0, 8.74, 12.754], ["Ir", 0.0, 5.883, 13.171], ["Ir", 0.0, 3.211, 13.29], ["Ir", 0.0, 0.545, 13.558], ["Ir", 1.922, 15.496, 13.735], ["Ir", 1.922, 12.902, 13.79], ["Ir", 1.922, 9.994, 14.199], ["Ir", 0.0, 17.084, 14.818], ["Ir", 1.922, 2.009, 14.857], ["Ir", 0.0, 7.762, 14.968], ["Ir", 1.922, 5.902, 15.208], ["Ir", 0.0, 14.178, 15.229], ["Ir", 0.0, 3.944, 15.69], ["Ir", 1.922, 11.941, 16.005], ["Ir", 0.0, 10.107, 16.229], ["Ir", 0.0, 0.448, 16.327], ["Ir", 1.922, 8.182, 16.688], ["Ir", 0.0, 16.105, 17.045], ["Ir", 0.0, 6.232, 17.105], ["Ir", 1.922, 14.271, 17.266], ["Ir", 1.922, 4.404, 17.457], ["Ir", 0.0, 12.362, 17.746], ["Ir", 0.0, 2.551, 17.921], ["Ir", 1.922, 10.426, 18.169], ["Ir", 1.922, 0.701, 18.279], ["Ir", 0.0, 8.583, 18.543], ["Ir", 1.922, 16.528, 18.779], ["Ir", 1.922, 6.7, 18.958], ["Ir", 0.0, 14.616, 19.221], ["Ir", 0.0, 4.82, 19.395], ["Ir", 1.922, 12.766, 19.587], ["Ir", 1.922, 2.964, 19.752], ["Ir", 0.0, 10.88, 20.009], ["Ir", 0.0, 1.089, 20.204], ["Ir", 1.922, 8.982, 20.454], ["Ir", 0.0, 16.951, 20.612], ["Ir", 0.0, 7.141, 20.833], ["Ir", 1.922, 15.063, 21.057], ["Ir", 1.922, 5.262, 21.253], ["Ir", 0.0, 13.172, 21.505], ["Ir", 0.0, 3.371, 21.65], ["Ir", 1.922, 11.311, 21.873], ["Ir", 1.922, 1.509, 22.079], ["Ir", 0.0, 9.433, 22.298], ["Ir", 1.922, 17.357, 22.527], ["Ir", 1.922, 7.544, 22.724], ["Ir", 0.0, 15.491, 22.914], ["Ir", 0.0, 5.673, 23.126], ["Ir", 1.922, 13.607, 23.348], ["Ir", 1.922, 3.802, 23.552], ["Ir", 0.0, 11.719, 23.765], ["Ir", 0.0, 1.922, 23.962], ["Ir", 1.922, 9.843, 24.166], ["Ir", 1.922, 0.048, 24.377]], "upper_crystal": {"fills_the_heights_above_A": 24.49, "vectors_A": [[-3.845, 0.0, 0.0], [1.9225, -17.7245, 0.0], [-1.9225, 7.9239, 0.2085]], "atoms_A": [["Ir", 0.0, 13.182, 21.466]]}}, "notes_on_the_results": {"doubts": ["In the transmission's longer slab r²SCAN leaves a force of 0.18 eV/Å on a relaxed atom."]}, "run_times": ["r²SCAN relaxation between two leads, in our DFT code (165 atoms): 36 s on one H100.", "r²SCAN transmission in our DFT code (241 atoms): 556 s on one H100.", "PBEsol transmission in our DFT code (241 atoms): 536 s on one H100.", "LAK transmission in our DFT code (241 atoms): 576 s on one H100.", "PBEsol+SOC transmission in our DFT code (241 atoms): 3,197 s on one H100."]}